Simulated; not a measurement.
{"formula": "AuCrTe4", "space_group": "P2/m", "property": "shifts of the vibrations at Γ with pressure", "method": {"name": "harmonic modes at Γ, from force constants by displacements in r²SCAN+rVV10, in cells with 2% less and more volume, with the shape and atoms relaxed, in the same magnetic order", "program": "The DFT code, with our own scripts for the modes and their slopes", "known_error": "In our only test on a metal, Sb, the slope was nearly twice the measured one, while in 14 insulators without moments, half of 62 measured slopes, all under 10 cm⁻¹ per GPa, were met within 0.4."}, "notes": ["A Grüneisen parameter is −d ln ν/d ln V, and a slope is that times the frequency over the bulk modulus, both at zero pressure and 0 K.", "In our tests, two codes' Grüneisen parameters differed by up to 0.15 for lines above 170 cm⁻¹, and mostly by up to 0.4 for those from 90 to 150, and none under 90 was compared. For a line near 90 cm⁻¹ that pressure softens fast, they were −5.9 and −4.4.", "In our tests on 20 non-magnetic metals in r²SCAN, 1.5 times the k-points along each axis changed the highest line's Grüneisen parameter by 3% or less in 18, and by 10 and 14% in the other two.", "The cell's angles change too, so the axes' changes needn't add up to the volume's.", "The k-points can move a metal's low modes far: in our tests a denser mesh raised one by half in one metal, and made a large imaginary one real in another.", "The values leave out spin–orbit coupling.", "The remaining notes are on the crystal's structure and ground state.", "r²SCAN+rVV10 can give a metal moments that are too large, or that the real one lacks, and can choose the wrong order."], "caution": "Some of these results are doubtful; see the notes after them.", "values": {"highest_mode_slope_cm-1_per_GPa": 5.1, "highest_mode_gruneisen_parameter": 0.72, "least_gruneisen_parameter_of_modes_from_50_cm-1": -0.2, "modes": [{"frequency_cm-1": 53, "symmetry": "Au", "allowed_in": "infrared", "gruneisen_parameter": 1.1, "slope_cm-1_per_GPa": 1.8, "kinetic_energy_and_motion": "Te 68%, Au 24%"}, {"frequency_cm-1": 56, "symmetry": "Bu", "allowed_in": "infrared", "gruneisen_parameter": 1.6, "slope_cm-1_per_GPa": 2.6, "kinetic_energy_and_motion": "Te 58%, Au 34%"}, {"frequency_cm-1": 75, "symmetry": "Bu", "allowed_in": "infrared", "gruneisen_parameter": 1.6, "slope_cm-1_per_GPa": 3.5, "kinetic_energy_and_motion": "Au 52%, Te 47%"}, {"frequency_cm-1": 93, "symmetry": "Bu", "allowed_in": "infrared", "gruneisen_parameter": -0.1, "slope_cm-1_per_GPa": -0.2, "kinetic_energy_and_motion": "Te 85%"}, {"frequency_cm-1": 103, "symmetry": "Bg", "allowed_in": "Raman", "gruneisen_parameter": 0.5, "slope_cm-1_per_GPa": 1.5, "kinetic_energy_and_motion": "Te 100%"}, {"frequency_cm-1": 103, "symmetry": "Ag", "allowed_in": "Raman", "gruneisen_parameter": 1.4, "slope_cm-1_per_GPa": 4.2, "kinetic_energy_and_motion": "Te 100%"}, {"frequency_cm-1": 111, "symmetry": "Ag", "allowed_in": "Raman", "gruneisen_parameter": 1.1, "slope_cm-1_per_GPa": 3.6, "kinetic_energy_and_motion": "Te 100%"}, {"frequency_cm-1": 119, "symmetry": "Bg", "allowed_in": "Raman", "gruneisen_parameter": -0.1, "slope_cm-1_per_GPa": -0.2, "kinetic_energy_and_motion": "Te 100%; stretches Au–Te"}, {"frequency_cm-1": 135, "symmetry": "Ag", "allowed_in": "Raman", "gruneisen_parameter": -0.2, "slope_cm-1_per_GPa": -0.7, "kinetic_energy_and_motion": "Te 100%"}, {"frequency_cm-1": 161, "symmetry": "Ag", "allowed_in": "Raman", "gruneisen_parameter": 0.1, "slope_cm-1_per_GPa": 0.7, "kinetic_energy_and_motion": "Te 100%"}, {"frequency_cm-1": 169, "symmetry": "Bu", "allowed_in": "infrared", "gruneisen_parameter": 0.2, "slope_cm-1_per_GPa": 1.2, "kinetic_energy_and_motion": "Au 52%, Te 47%; stretches Au–Te"}, {"frequency_cm-1": 178, "symmetry": "Au", "allowed_in": "infrared", "gruneisen_parameter": 0.29, "slope_cm-1_per_GPa": 1.5, "kinetic_energy_and_motion": "Te 50%, Au 49%; stretches Au–Te"}, {"frequency_cm-1": 218, "symmetry": "Au", "allowed_in": "infrared", "gruneisen_parameter": 0.84, "slope_cm-1_per_GPa": 5.3, "kinetic_energy_and_motion": "Cr 85%; stretches Cr–Te"}, {"frequency_cm-1": 227, "symmetry": "Bu", "allowed_in": "infrared", "gruneisen_parameter": 0.71, "slope_cm-1_per_GPa": 4.7, "kinetic_energy_and_motion": "Cr 85%, Te 15%; stretches Cr–Te"}, {"frequency_cm-1": 240, "symmetry": "Bu", "allowed_in": "infrared", "gruneisen_parameter": 0.72, "slope_cm-1_per_GPa": 5.1, "kinetic_energy_and_motion": "Cr 86%; stretches Cr–Te"}], "bulk_modulus_GPa": 34, "percent_change_of_axes_for_1_percent_of_volume": {"a": 0.46, "b": 0.09, "c": 0.45}}, "structure": {"cell": {"a": 5.534, "b": 4.027, "c": 7.456, "beta": 91.05}, "sites": [["Au", "1a", 0, 0, 0], ["Cr", "1f", 0, 0.5, 0.5], ["Te", "2m", 0.2974, 0, 0.3801], ["Te", "2n", 0.2231, 0.5, 0.8299]], "relaxed_in": "r²SCAN+rVV10", "starting_structure": "a calculated one from the Materials Project"}, "ground_state": {"method": "r²SCAN+rVV10", "program": "dft", "energy_above_hull_meV_per_atom": 0, "magnetic_order": "antiferromagnetic"}, "notes_on_the_results": {"notes": ["If it's really a metal, free electrons largely hide the infrared lines.", "A separate calculation of its harmonic spectrum, by frozen waves, found no imaginary mode at its own wavevectors.", "The remaining notes are on the crystal's structure and ground state.", "The ground state's bands, in r²SCAN+rVV10, touch or overlap only slightly, and that functional can close a real gap.", "Spin–orbit coupling takes the ground state's density of states at the Fermi level from 0.07 to 0.09 per eV per atom."]}, "run_times": {"this_property": ["r²SCAN+rVV10 relaxation in a fixed cell, 9 runs (12 atoms, 294 k-points, spin-polarised): from 34 s (1 step) to 2.1 min (5 steps) on 16 vCPUs (AMD EPYC), summing to 12 min.", "r²SCAN+rVV10 finite-difference Γ-point phonons with their ground state, 3 runs (12 atoms, 294 k-points, spin-polarised): 39 to 47 min each on 16 vCPUs (AMD EPYC), summing to 2.2 h.", "Together these used 38 vCPU-hours."]}}